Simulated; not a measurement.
{"formula": "Cu2HfTeSe2", "space_group": "C2/m", "property": "band gap under pressure", "method": {"name": "r²SCAN, from cells of slightly less and more volume with the shape and atoms relaxed, at 0 K", "program": "dft", "known_error": "In our tests of r²SCAN on nine mostly stiff crystals without moments, the gap's dE/d ln V was on average 1.0 eV from the measured one and its dE/dP 7 meV per GPa, though a soft crystal's error per GPa can be many times that."}, "notes": ["The slopes leave out spin–orbit coupling, which can change them.", "The remaining notes are on the crystal's structure and ground state.", "r²SCAN puts Cu's and Ag's filled d levels too high, so such a compound's gap is typically 0.6 to 1.1 eV too narrow, and can close."], "values": {"gap_slope_with_pressure_meV_per_GPa": -68.0, "gap_slope_with_log_volume_eV": 2.74, "least_direct_gap_slope_with_log_volume_eV": 1.86, "hydrostatic_bulk_modulus_GPa": 40.3}, "structure": {"cell": {"a": 19.771, "b": 3.958, "c": 7.204, "beta": 100.06}, "sites": [["Cu", "4i", 0.0467, 0, 0.1555], ["Cu", "4i", 0.2882, 0, 0.5765], ["Hf", "4i", 0.3593, 0, 0.9551], ["Te", "4i", 0.2505, 0, 0.2166], ["Se", "4i", 0.0793, 0, 0.8407], ["Se", "4i", 0.4135, 0, 0.6605]], "relaxed_in": "r²SCAN", "starting_structure": "a calculated one from the Open Quantum Materials Database"}, "ground_state": {"method": "r²SCAN", "program": "dft", "energy_above_hull_meV_per_atom": 49, "band_gap_eV": 0.42, "band_gap_with_spin_orbit_eV": 0.37, "magnetic_order": "none"}, "notes_on_the_results": {"notes": ["With 2% less and more volume (steps of 0.02 in ln V), and the shape and atoms relaxed, the pressure changes by +0.85 and −0.76 GPa, which is a bulk modulus of 40.3 GPa. Each 1% of volume changes a by 0.31%, b by 0.18% and c by 0.58%, and the angles too.", "The r²SCAN gap changes by −54 meV when squeezed and by +56 meV when stretched, so dE/d ln V is 2.74 eV and dE/dP is −68.0 meV per GPa.", "The least direct gap changes by −37 meV when squeezed and by +38 meV when stretched, so its dE/d ln V is 1.86 eV and its dE/dP is −46.2 meV per GPa."]}, "run_times": {"this_property": ["r²SCAN relaxation in a fixed cell, 7 runs (12 atoms, 150 k-points): from 17 s (5 steps) to 29 s (4 steps) on 16 vCPUs, summing to 2.9 min.", "r²SCAN single point with band energies, 3 runs (12 atoms, 96 k-points): from 9 s (bands at 45 k-points) to 16 s (bands at 46 k-points) on 16 vCPUs, summing to 35 s.", "Together these used 55 vCPU-minutes."]}}